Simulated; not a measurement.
{"formula": "CsCrP2S7", "space_group": "C2", "property": "effective masses", "method": {"name": "r²SCAN without spin–orbit coupling or phonons, as the bare bands' conductivity masses, averaged over each edge's carriers at 300 K", "program": "The DFT code and BoltzTraP2 26.3.1", "known_error": "We have no test on magnets or on bands as narrow as its electrons' and holes', whose masses depend strongly on the functional, and whose real carriers often hop as small polarons."}, "notes": ["A carrier's mass is the harmonic mean over directions.", "The distance to the next band is the least at one k-point, among the states within 0.1 eV of the edge.", "The moments are held in their order, which a real crystal may have lost at 300 K. Another order, even of nearly the same energy, can halve or double a heavy mass.", "Values are capped at 50 mₑ. A heavier mass is only rough, and the interpolation's noise can make it far too light.", "The remaining notes are on the crystal's structure and ground state.", "r²SCAN can choose the wrong magnetic order, or give one to a crystal that really has none."], "caution": "The crystal's structure or ground state is in some doubt; see the notes after the results.", "values": {"electron_mass_mₑ": 5.3, "electron_masses_by_direction_mₑ": {"along b": 2.0, "at 11° from the normal to the bc plane": 28, "at 11° from c": "over 50"}, "electron_density_of_states_mass_mₑ": 8.1, "effective_density_of_conduction_states_at_300_K_per_cm3": 5.7e+20, "distance_to_the_next_conduction_band_of_its_spin_eV": 0.02, "hole_mass_mₑ": 6.0, "hole_masses_by_direction_mₑ": {"at 15° from the normal to the bc plane": 3.7, "at 15° from c": 6.2, "along b": 14}, "hole_density_of_states_mass_mₑ": 5.8, "effective_density_of_valence_states_at_300_K_per_cm3": 3.5e+20, "distance_to_the_next_valence_band_of_its_spin_eV": 0.06}, "structure": {"cell": {"a": 8.635, "b": 9.656, "c": 6.95, "beta": 96.97}, "sites": [["Cs", "2a", 0, 0, 0], ["Cr", "2b", 0, 0.589, 0.5], ["P", "4c", 0.2007, 0.2411, 0.5715], ["S", "2b", 0, 0.1116, 0.5], ["S", "4c", 0.1419, 0.4149, 0.706], ["S", "4c", 0.1621, 0.618, 0.2425], ["S", "4c", 0.1805, 0.7591, 0.6606]], "relaxed_in": "r²SCAN", "starting_structure": "a measured one from the Crystallography Open Database"}, "ground_state": {"method": "r²SCAN", "program": "dft", "energy_above_hull_meV_per_atom": 0, "magnetic_order": "antiferromagnetic"}, "notes_on_the_results": {"notes": ["Electrons: 1.96 mₑ along b, 27.8 at 11° from the normal to the bc plane and 69 at 11° from c, with a harmonic mean of 5.34. Their density-of-states mass, with all bands and valleys, is 8.06 mₑ. At the edge's own wavevector, the next band of its spin lies 0.22 eV higher. Among the states within 0.1 eV of the edge, that vertical distance falls to about 0.02 eV.", "The magnetic cell is twice as large as the crystal's primitive cell. That folds the bands, so the next band can be the same one, brought from another wavevector.", "The remaining notes are on the crystal's structure and ground state.", "Without a U, the gap in r²SCAN of a compound with moments on an open d shell can be several times too narrow."]}, "run_times": {"this_property": ["r²SCAN single point with band energies, 6 runs (22 atoms, 72 k-points, spin-polarised): from 22 s (bands at 2 k-points) to 3.2 min (bands at 320 k-points) on 16 vCPUs (AMD EPYC), summing to 10 min.", "BoltzTraP2, band interpolation and Boltzmann transport (22 atoms, 16 bands, 472 irreducible k-points): 7 s on 4 vCPUs (AMD EPYC).", "Together these used 2.7 vCPU-hours."]}}